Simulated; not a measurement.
{"formula": "InWO4", "space_group": "Cmmm", "property": "surface energy and band edges", "of": {"face": "(0 1 0)", "termination": "O, with InWO2 at 1.23 Å beneath it as cut"}, "method": {"name": "r²SCAN+U (U = 3 eV on W) on a slab, with HSE06 for the band edges that are marked so", "program": "dft", "known_error": "Magnets with a gap are untested, and on ten faces of other crystals ionisation energies were on average 0.8 eV too low in r²SCAN and 0.4 eV off in HSE06, and up to 1.7 and 1.1 too low. No slab in those tests had a U."}, "notes": ["Those differ slightly, which adds to the error of any difference between the runs, and can by itself fail a check.", "The slab was started in the crystal's magnetic order, and no other was tried at the face.", "The band edges are the crystal's own, and leave out the face's states in the gap.", "The moments are sizes, for each element's outermost atoms, however deep those lie. Each is within a sphere whose radius is about 0.4 of its atom's shortest bond, so a change in that bond at the face changes the value by that alone.", "The cut breaks 9.3 In–O (2.15 Å) bonds per nm², for the two new faces together.", "In the slab's middle, the orbitals that have a U started from the crystal's own filling. Near its faces they went on from a thinner slab's, which had started from that too. The free atoms were slightly shaken. The outer ions' other fillings weren't searched, and one may lie lower.", "The slab is bare and stoichiometric. A learned potential (PET-OMat) chose its cut and starting positions, from which r²SCAN+U relaxed it, with its middle held. A reconstruction may have been missed.", "The values leave out spin–orbit coupling.", "The remaining notes are on the crystal's structure and ground state.", "The gap in r²SCAN+U may be too narrow, but a U on Mo or W can also open a gap in a crystal that is really a metal.", "The magnetic orders were compared without spin–orbit coupling, which is strong on W, and can change which is lowest.", "r²SCAN+U can choose the wrong magnetic order, or give one to a crystal that really has none.", "A U can give moments to a compound with one d electron that really has none, as it does the metal SrVO₃, and VO₂, whose ions really pair."], "caution": "Some of these results are doubtful; see the notes after them.", "values": {"surface_energy_J_per_m2": 0.9, "ionisation_energy_eV": 6.2, "electron_affinity_eV": 4.14, "ionisation_energy_hse06_eV": 5.92, "electron_affinity_hse06_eV": 4.04, "gap_at_face_eV": 1.06, "filled_surface_states_above_valence_top_eV": 0.74, "empty_surface_states_below_conduction_bottom_eV": 0.25, "tensile_surface_stress_averaged_over_directions_N_per_m": 2.0, "outer_atoms_move_out_from_slab_middle_A": {"O": 0.01}, "moment_within_spheres_of_topmost_atoms_μB": {"W": 0.47}, "their_moment_within_spheres_in_the_crystal_μB": {"W": 0.45}}, "structure": {"cell": {"a": 6.641, "b": 6.765, "c": 3.235}, "sites": [["In", "2a", 0, 0, 0], ["W", "2c", 0.5, 0, 0.5], ["O", "4h", 0.2141, 0, 0.5], ["O", "4i", 0, 0.318, 0]], "relaxed_in": "r²SCAN+U (U = 3 eV on W)", "starting_structure": "a calculated one, made by putting other elements into a structure from the Materials Project or the Crystallography Open Database and relaxing it with the learned potential PET-OMat", "slab": {"atoms": 36, "thickness_A": 20.3, "surface_cell": {"a": 3.23, "b": 6.64, "gamma": 90.0}}}, "ground_state": {"method": "r²SCAN+U", "program": "dft", "energy_above_hull_meV_per_atom": 0, "magnetic_order": "ferromagnetic", "kind_of_order_is_decided_in_this_method": false}, "notes_on_the_results": {"notes": ["In HSE06 the crystal and the slab may have their open shells in different states, so its band edges are less sure.", "The surface stress isn't converged with thickness: a thinner slab gives 2.5 N/m.", "The remaining notes are on the crystal's structure and ground state.", "The magnetic order is undecided, since the lowest states are too close to rank with confidence.", "The gap depends on the order: in r²SCAN+U and on the same k-points, another state, with opposed spins and no net moment, has a gap that is 0.12 eV wider.", "A U works against bonds between atoms of Mo or W, and favours moments in their place: in our tests with r²SCAN, it removed the pairs of MoO₂'s measured structure, and took the real La₂Mo₂O₇ from 9 to 67 meV per atom above the hull. Here such atoms have moments and lie near enough to bond, so those moments, the structure and any gap may be false, and the crystal may seem more stable than it is."]}, "run_times": {"this_property": ["The learned potential PET-OMat, first guess at the structure, which DFT may not use (6 atoms): 9 s on 4 vCPUs (AMD EPYC).", "The learned potential PET-OMat, screening and relaxations of candidate slabs, 4 runs (at most 96 atoms): from 44 s (1 face) to 7.0 min (13 faces) on 16 vCPUs, summing to 12 min.", "r²SCAN+U relaxation in a fixed cell, 9 runs (spin-polarised): from 13 s (6 atoms, 224 k-points, 5 steps) to 2.4 min (72 atoms, 8 k-points, cell with vacuum, 9 steps) on 16 vCPUs (AMD EPYC), summing to 9.2 min.", "r²SCAN+U single point, 5 runs (spin-polarised): from 10 s (6 atoms, 224 k-points) to 34 s (24 atoms, 8 k-points, cell with vacuum) on 4 vCPUs (AMD EPYC), summing to 83 s.", "r²SCAN+U single point, 10 runs (spin-polarised): from 15 s (24 atoms, 9 k-points, cell with vacuum) to 9.3 min (96 atoms, 8 k-points, cell with vacuum) on 16 vCPUs (AMD EPYC), summing to 17 min.", "r²SCAN+U single point (96 atoms, 54 k-points, spin-polarised, cell with vacuum): 14 min on 32 vCPUs (AMD EPYC).", "r²SCAN+U single point with band energies, 3 runs (spin-polarised, cell with vacuum): from 1.9 min (36 atoms, 28 k-points, bands at 38 k-points) to 3.0 min (72 atoms, 10 k-points, bands at 22 k-points) on 16 vCPUs (AMD EPYC), summing to 7.0 min.", "r²SCAN+U single point with band energies (6 atoms, 147 k-points, bands at 1 k-point, spin-polarised): 8 s on 4 vCPUs (AMD EPYC).", "HSE06 single point with band energies (6 atoms, 147 k-points, bands at 5 k-points, spin-polarised): 17 s on 16 vCPUs (AMD EPYC).", "PBEsol+U single point, 2 runs (6 atoms, 45 k-points, spin-polarised): 5 s each on 4 vCPUs (AMD EPYC).", "PBEsol+U search for the lowest filling of the orbitals (6 atoms, 45 k-points, spin-polarised, light settings): 8 s on 4 vCPUs (AMD EPYC).", "HSE06 single point with band energies (6 atoms, 147 k-points, bands at 5 k-points, spin-polarised): 78 s on 16 vCPUs (AMD EPYC).", "HSE06 single point, 3 runs (spin-polarised, cell with vacuum): from 12 min (24 atoms, 9 k-points) to 34 min (48 atoms, 6 k-points) on 16 vCPUs (AMD EPYC), summing to 61 min.", "Together these used 36 vCPU-hours.", "These runs were for 4 cuts of its faces together."]}}